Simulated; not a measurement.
{"material": "amorphous SiO₂/largely crystalline HfO₂ with an oxide layer of 75% Ho and 25% Nb", "family": "dipole layers between amorphous silica and largely crystalline hafnia", "design": {"dopant": "Nb", "codopant": "Ho", "share": 75}, "added_cations_1e14_per_cm2": {"Ho": 5.44, "Nb": 1.81}, "method": "Learned potentials made this structure. NEP89 quenched the two films, and PET-MAD relaxed them, and then, with every mass set to 25 u, melted the middle of the stack at 5000 K, held it at 3200 K for 4.5 ps, cooled it to 1400 K in 9 ps and then to 100 K, and relaxed it. r²SCAN in our DFT code at 500 eV (PAW, Γ point, dipole correction) then relaxed it for up to 12 steps, towards 0.12 eV/Å. Atoms tagged 0 stayed where the potentials put them, and those tagged 2 moved as one body. The undoped stacks' and crystalline oxides' values were calculated beforehand in our DFT code, with the same PAW files. A threshold shift is the vacuum step of a blank, which is the same stack with a layer of HfO₂, less this stack's. The learned potential is poor for open 4f shells, so it melted Y in place of Ho, and only the DFT relaxation tells the two apart. There Ho is trivalent, with its 4f electrons held in the core, so their levels are left out of the gap.", "check_against_measurements": "This method missed its check: for six elements, differences between mean shifts were 0.32 V off, where 0.25 was allowed and predicting no change gives 0.44. That supports a large change's direction, and not its size. The other quantities are unchecked. No measured shift was compared for Ho. No measured shift was compared for Nb.", "limits": "There is no silicon channel, gate metal or fixed charge, and the layer was put at the interface by hand. The potentials have no explicit long-range electrostatics. PET-MAD's energies favour large dipoles more than r²SCAN's do, so it probably exaggerates differences between layers. The slab's free faces can set its gap. The melt's height is fixed by an assumed volume for each oxide, which the added thickness mostly repeats.", "note": "This is one small glass. Its step scatters from glass to glass by 0.6 to 1.2 V, depending on the layer, so only the mean of many is a prediction. A state's shares are as our DFT code divides it among the atoms, and another division would give other shares.", "caution": "Some of these results are doubtful; see the notes after them.", "zero_of_the_shifts": "The blank only adds HfO₂ to HfO₂, which should shift nothing, yet its vacuum step lies 0.26 ± 0.05 V from that of the stack with no layer, for an unknown cause. So the zero of these shifts is unsure by about that much, and those from the blank were mostly more negative than the measured ones.", "threshold_shift_of_all_cells_V": {"mean": -0.393, "standard_error": 0.077, "cells": 127, "mean_from_the_stack_with_no_layer": -0.137}, "r2SCAN": {"vacuum_step_hafnia_less_silica_eV": -0.691, "slab_gap_eV": 3.392, "highest_filled_state_shares": {"Si": 0.0, "O": 0.95, "Hf": 0.05, "Ho": 0.0, "Nb": 0.0}, "lowest_empty_state_shares": {"Si": 0.0, "O": 0.36, "Hf": 0.08, "Ho": 0.02, "Nb": 0.55}, "threshold_shift_V": -0.91, "largest_force_left_eV_per_angstrom": 0.322, "dopants": {"Ho": {"effective_coordination_number": 5.47, "oxygen_bond_angstrom": 2.253, "share_of_its_oxygens_on_Si": 0.54, "share_of_its_oxygens_on_Hf": 0.58}, "Nb": {"effective_coordination_number": 4.6, "oxygen_bond_angstrom": 1.95, "share_of_its_oxygens_on_Si": 0.0, "share_of_its_oxygens_on_Hf": 1.0}}, "Si_O_Si_bridges": 42, "oxygens_on_one_Si": 12, "O_O_bonds": 0}, "structure_from_the_learned_potentials": {"cell_angstrom": [10.5, 10.5, 29.0], "elements": "Si Si Si Si O Si O O O O O O O O Si O Si O O O O Si Si O Si O Si Si O Si O Si O O Si O O Si Si O Si O O O Si O Si O O O O O O O O Si O O O Si O O O O O O Si O O O Si O O O O Hf Hf Hf O O Hf O Hf O Hf O O Hf O O Hf Hf O O Hf Hf O O Hf Hf O O O O Hf O O Hf O Hf O O Hf O O O O O O O Hf O O O O Hf Hf O O O O O Hf Hf O O O O O O O O Hf Hf Ho Ho O O O O Nb Nb O Ho O O O O O Ho O O O O Ho Ho", "tags": "1011010101001010100110011001000000101001000111001101111100101101010111101222222221111221111221211111112211122121212122121112112122111222121222221111111111111111111111", "positions_angstrom": [[5.607, 1.202, 10.808], [0.029, 0.477, 6.158], [3.174, 0.924, 12.561], [1.388, 0.943, 9.812], [0.359, 4.674, 5.519], [9.952, 3.254, 10.527], [9.82, 3.483, 7.541], [8.916, 9.966, 12.581], [0.684, 6.24, 7.729], [6.976, 0.535, 11.424], [0.181, 1.954, 5.507], [3.672, 9.9, 7.81], [0.185, 7.02, 10.278], [10.15, 7.222, 5.53], [4.814, 3.752, 9.436], [7.643, 7.976, 5.608], [10.392, 5.894, 9.113], [6.54, 6.491, 7.406], [8.519, 3.264, 5.238], [5.089, 0.054, 9.823], [0.483, 6.073, 12.895], [5.299, 6.483, 8.418], [2.772, 0.63, 7.209], [2.899, 1.6, 14.007], [7.961, 9.599, 11.314], [7.267, 3.893, 7.46], [9.726, 9.904, 8.679], [3.261, 4.662, 11.692], [4.418, 3.445, 7.91], [9.18, 8.419, 6.035], [9.658, 9.838, 5.359], [4.358, 3.107, 6.339], [4.987, 6.878, 5.327], [2.139, 1.494, 8.437], [7.308, 4.171, 14.721], [1.559, 10.446, 6.367], [4.518, 7.613, 12.206], [0.732, 6.16, 6.099], [6.57, 6.749, 5.818], [5.201, 7.989, 9.028], [3.713, 6.039, 5.99], [9.44, 8.628, 7.654], [3.912, 6.239, 7.594], [5.818, 2.589, 10.0], [4.273, 9.304, 9.202], [2.469, 5.938, 11.059], [8.556, 4.02, 8.415], [9.779, 0.637, 7.603], [4.623, 1.574, 12.072], [6.635, 2.934, 13.831], [2.232, 6.563, 5.597], [0.148, 1.901, 10.079], [5.478, 5.27, 9.498], [7.315, 8.182, 11.63], [8.482, 3.227, 9.795], [1.148, 6.72, 11.558], [7.074, 5.351, 5.167], [8.817, 5.601, 8.738], [9.643, 3.23, 12.074], [9.993, 3.36, 5.93], [0.309, 4.523, 9.945], [2.228, 0.99, 11.217], [3.708, 4.437, 5.642], [0.685, 10.001, 9.439], [3.584, 1.677, 6.25], [2.407, 4.026, 12.918], [7.146, 3.866, 5.836], [3.495, 3.722, 10.368], [3.152, 8.932, 10.312], [8.592, 9.825, 9.826], [3.32, 8.569, 11.9], [5.812, 2.971, 5.606], [10.088, 3.621, 18.99], [0.699, 6.772, 23.78], [7.702, 6.771, 23.773], [4.202, 0.153, 22.302], [5.951, 2.817, 23.403], [7.701, 0.154, 22.304], [5.951, 4.288, 22.01], [9.454, 6.816, 21.817], [9.45, 2.817, 23.409], [6.505, 8.355, 18.827], [1.576, 6.837, 14.535], [4.641, 8.652, 16.708], [9.141, 1.801, 16.121], [5.953, 6.815, 21.817], [9.452, 4.288, 22.019], [4.084, 4.025, 18.118], [10.006, 1.939, 14.282], [0.425, 2.913, 16.35], [5.174, 6.944, 15.929], [7.702, 5.402, 22.3], [7.697, 3.965, 23.83], [0.687, 0.844, 20.093], [0.702, 5.404, 22.305], [9.461, 6.604, 19.587], [4.247, 0.28, 20.207], [4.105, 8.005, 19.631], [0.716, 4.505, 17.598], [2.592, 1.455, 19.666], [2.202, 2.92, 18.303], [8.914, 1.053, 18.008], [2.448, 1.568, 21.82], [2.45, 9.541, 22.019], [9.392, 1.968, 19.764], [9.522, 8.557, 19.113], [10.048, 6.198, 17.749], [0.699, 0.155, 22.306], [5.953, 1.565, 21.82], [5.795, 6.655, 19.597], [2.448, 6.819, 21.822], [7.567, 2.845, 20.097], [4.201, 5.403, 22.301], [0.312, 8.111, 15.391], [4.203, 6.77, 23.775], [2.492, 5.466, 18.045], [9.45, 9.539, 22.014], [4.202, 3.962, 23.828], [3.095, 0.412, 17.939], [5.952, 9.537, 22.013], [4.561, 9.584, 18.433], [7.834, 0.299, 20.235], [8.719, 8.964, 16.792], [0.701, 1.522, 23.78], [0.61, 10.421, 16.798], [7.883, 9.77, 18.519], [2.451, 2.816, 23.406], [8.007, 0.497, 15.045], [7.7, 9.213, 23.83], [0.698, 9.214, 23.831], [4.157, 5.481, 20.121], [0.988, 5.313, 15.523], [2.506, 6.75, 19.606], [2.45, 8.067, 23.407], [4.202, 9.212, 23.829], [0.702, 3.965, 23.833], [0.736, 5.859, 20.2], [7.702, 1.522, 23.779], [1.602, 8.128, 18.343], [4.2, 1.52, 23.774], [2.451, 4.289, 22.016], [9.451, 1.568, 21.823], [5.952, 8.065, 23.403], [9.45, 8.066, 23.403], [8.417, 8.939, 14.629], [0.106, 4.004, 13.91], [1.811, 8.014, 12.359], [5.894, 3.094, 18.136], [5.275, 5.892, 17.733], [5.948, 5.075, 14.995], [0.166, 8.721, 17.26], [6.025, 1.96, 19.597], [3.439, 9.867, 12.849], [6.25, 6.585, 12.716], [7.645, 5.872, 20.05], [3.493, 6.683, 14.932], [6.118, 0.424, 18.28], [8.379, 5.024, 13.876], [4.732, 4.891, 12.365], [8.292, 1.598, 13.051], [4.217, 2.798, 19.853], [6.602, 7.69, 14.654], [8.068, 3.445, 15.975], [3.752, 3.299, 16.229], [4.417, 3.466, 14.126], [2.228, 1.607, 16.285]]}, "structure_after_r2SCAN": {"cell_angstrom": [10.5, 10.5, 29.0], "elements": "Si Si Si Si O Si O O O O O O O O Si O Si O O O O Si Si O Si O Si Si O Si O Si O O Si O O Si Si O Si O O O Si O Si O O O O O O O O Si O O O Si O O O O O O Si O O O Si O O O O Hf Hf Hf O O Hf O Hf O Hf O O Hf O O Hf Hf O O Hf Hf O O Hf Hf O O O O Hf O O Hf O Hf O O Hf O O O O O O O Hf O O O O Hf Hf O O O O O Hf Hf O O O O O O O O Hf Hf Ho Ho O O O O Nb Nb O Ho O O O O O Ho O O O O Ho Ho", "tags": "1011010101001010100110011001000000101001000111001101111100101101010111101222222221111221111221211111112211122121212122121112112122111222121222221111111111111111111111", "positions_angstrom": [[5.659, 1.245, 10.76], [0.029, 0.477, 6.158], [3.204, 0.986, 12.514], [1.378, 0.973, 9.816], [0.359, 4.674, 5.519], [9.987, 3.33, 10.533], [9.82, 3.483, 7.541], [9.006, 10.099, 12.472], [0.684, 6.24, 7.729], [7.051, 0.672, 11.397], [0.181, 1.954, 5.507], [3.672, 9.9, 7.81], [0.157, 7.084, 10.212], [10.15, 7.222, 5.53], [4.827, 3.776, 9.42], [7.643, 7.976, 5.608], [10.382, 5.919, 9.093], [6.54, 6.491, 7.406], [8.519, 3.264, 5.238], [5.193, 0.061, 9.782], [0.496, 6.102, 12.782], [5.299, 6.483, 8.418], [2.772, 0.63, 7.209], [2.995, 1.743, 13.92], [7.99, 9.739, 11.264], [7.267, 3.893, 7.46], [9.726, 9.904, 8.679], [3.287, 4.765, 11.601], [4.418, 3.445, 7.91], [9.18, 8.419, 6.035], [9.658, 9.838, 5.359], [4.358, 3.107, 6.339], [4.987, 6.878, 5.327], [2.139, 1.494, 8.437], [7.356, 4.404, 14.284], [1.559, 10.446, 6.367], [4.5, 7.702, 12.117], [0.732, 6.16, 6.099], [6.57, 6.749, 5.818], [5.192, 7.992, 9.022], [3.713, 6.039, 5.99], [9.44, 8.628, 7.654], [3.912, 6.239, 7.594], [5.847, 2.63, 9.956], [4.31, 9.336, 9.196], [2.477, 6.019, 10.943], [8.556, 4.02, 8.415], [9.779, 0.637, 7.603], [4.66, 1.575, 12.005], [6.689, 3.096, 13.503], [2.232, 6.563, 5.597], [0.149, 1.942, 10.129], [5.503, 5.281, 9.488], [7.313, 8.352, 11.576], [8.512, 3.253, 9.812], [1.147, 6.768, 11.46], [7.074, 5.351, 5.167], [8.817, 5.601, 8.738], [9.703, 3.423, 12.084], [9.993, 3.36, 5.93], [0.348, 4.564, 9.907], [2.247, 1.058, 11.189], [3.708, 4.437, 5.642], [0.664, 10.028, 9.465], [3.584, 1.677, 6.25], [2.44, 4.107, 12.816], [7.146, 3.866, 5.836], [3.491, 3.762, 10.32], [3.151, 9.058, 10.287], [8.547, 9.912, 9.751], [3.306, 8.653, 11.864], [5.812, 2.971, 5.606], [9.996, 4.03, 18.656], [0.673, 7.202, 23.488], [7.676, 7.201, 23.48], [4.176, 0.583, 22.01], [5.925, 3.247, 23.11], [7.676, 0.585, 22.012], [5.925, 4.718, 21.718], [9.428, 7.246, 21.525], [9.425, 3.247, 23.117], [6.481, 8.734, 18.597], [1.5, 7.091, 14.351], [4.646, 8.915, 16.458], [9.404, 1.886, 15.831], [5.927, 7.245, 21.525], [9.426, 4.718, 21.726], [4.095, 4.361, 17.837], [10.361, 1.84, 14.063], [0.531, 3.2, 16.08], [5.132, 7.192, 15.678], [7.676, 5.832, 22.007], [7.672, 4.395, 23.538], [0.656, 1.257, 19.799], [0.676, 5.834, 22.013], [9.44, 6.985, 19.314], [4.258, 0.673, 19.911], [4.078, 8.37, 19.351], [0.74, 4.857, 17.334], [2.573, 1.835, 19.389], [2.168, 3.312, 18.083], [8.857, 1.427, 17.745], [2.422, 1.998, 21.528], [2.424, 9.971, 21.726], [9.36, 2.375, 19.469], [9.516, 8.945, 18.865], [10.088, 6.66, 17.478], [0.674, 0.585, 22.013], [5.927, 1.995, 21.527], [5.775, 7.03, 19.331], [2.422, 7.249, 21.529], [7.529, 3.239, 19.804], [4.176, 5.833, 22.009], [0.231, 8.394, 15.154], [4.177, 7.2, 23.483], [2.499, 5.841, 17.763], [9.424, 9.969, 21.721], [4.176, 4.392, 23.536], [3.033, 0.725, 17.688], [5.926, 9.967, 21.721], [4.532, 9.925, 18.145], [7.761, 0.717, 19.936], [8.649, 9.218, 16.57], [0.675, 1.952, 23.488], [0.446, 10.786, 16.509], [7.832, 10.144, 18.239], [2.425, 3.247, 23.113], [8.085, 0.708, 14.837], [7.674, 9.643, 23.538], [0.672, 9.645, 23.539], [4.128, 5.869, 19.853], [0.901, 5.573, 15.348], [2.492, 7.113, 19.321], [2.424, 8.497, 23.114], [4.176, 9.642, 23.537], [0.676, 4.395, 23.54], [0.714, 6.237, 19.909], [7.676, 1.952, 23.487], [1.596, 8.516, 18.044], [4.175, 1.95, 23.482], [2.426, 4.719, 21.724], [9.425, 1.998, 21.531], [5.926, 8.495, 23.11], [9.424, 8.496, 23.111], [8.39, 9.087, 14.434], [0.375, 3.997, 13.843], [1.774, 8.082, 12.259], [5.903, 3.404, 17.804], [5.281, 6.202, 17.494], [5.979, 5.162, 14.844], [0.105, 9.021, 17.03], [6.027, 2.299, 19.299], [3.368, 9.928, 12.854], [6.318, 6.693, 12.544], [7.628, 6.263, 19.77], [3.398, 6.924, 14.776], [6.084, 0.76, 17.944], [8.031, 5.48, 13.31], [4.747, 4.998, 12.256], [8.44, 1.745, 12.941], [4.234, 3.166, 19.55], [6.581, 7.875, 14.462], [8.529, 3.666, 15.197], [3.725, 3.557, 16.001], [4.548, 3.564, 13.962], [2.254, 1.864, 16.03]]}, "notes_on_the_results": {"known_limit": "Where our DFT code holds a lanthanide's 4f shell in the core, it uses pslibrary's PAW files with an added f projector. That projector was set by agreement with VASP, so a repeat in VASP isn't wholly independent. "}, "run_times": ["melt and quench of 2 cells with the learned potential PET-MAD, 64 runs (166 atoms): 2,017 to 4,886 s each on 4 vCPUs (AMD EPYC, Intel Xeon).", "r²SCAN relaxation in our DFT code, 128 runs (166 atoms): 128 to 1,450 s each on 16 vCPUs (AMD EPYC, Intel Xeon).", "HSE06 single point in our DFT code, 4 runs (166 atoms): 413 to 630 s each on 16 vCPUs (AMD EPYC)."]}